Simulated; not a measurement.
{"material": "amorphous SiO₂/largely crystalline HfO₂ with an oxide layer of 75% Mg and 25% Ga", "family": "dipole layers between amorphous silica and largely crystalline hafnia", "design": {"dopant": "Ga", "codopant": "Mg", "share": 75}, "added_cations_1e14_per_cm2": {"Ga": 1.81, "Mg": 5.44}, "method": "Learned potentials made this structure. NEP89 quenched the two films, and PET-MAD relaxed them, and then, with every mass set to 25 u, melted the middle of the stack at 5000 K, held it at 3200 K for 4.5 ps, cooled it to 1400 K in 9 ps and then to 100 K, and relaxed it. r²SCAN at 500 eV (PAW, Γ point, dipole correction) then relaxed it for up to 12 steps, towards 0.12 eV/Å. Atoms tagged 0 stayed where the potentials put them, and those tagged 2 moved as one body. The undoped stacks' and crystalline oxides' values were calculated beforehand in the DFT code, with the same PAW files. A threshold shift is the vacuum step of a blank, which is the same stack with a layer of HfO₂, less this stack's.", "check_against_measurements": "This method missed its check: for six elements, differences between mean shifts were 0.32 V off, where 0.25 was allowed and predicting no change gives 0.44. That supports a large change's direction, and not its size. The other quantities are unchecked. No measured shift was compared for Ga.", "limits": "There is no silicon channel, gate metal or fixed charge, and the layer was put at the interface by hand. The potentials have no explicit long-range electrostatics. PET-MAD's energies favour large dipoles more than r²SCAN's do, so it probably exaggerates differences between layers. The slab's free faces can set its gap. The melt's height is fixed by an assumed volume for each oxide, which the added thickness mostly repeats.", "note": "This is one small glass. Its step scatters from glass to glass by 0.6 to 1.2 V, depending on the layer, so only the mean of many is a prediction. A state's shares are as the DFT code divides it among the atoms, and another division would give other shares.", "zero_of_the_shifts": "The blank only adds HfO₂ to HfO₂, which should shift nothing, yet its vacuum step lies 0.26 ± 0.05 V from that of the stack with no layer, for an unknown cause. So the zero of these shifts is unsure by about that much, and those from the blank were mostly more negative than the measured ones. This layer's mean shift is negative from the blank and positive from the stack with no layer, so the calculation doesn't show which way it moves a threshold.", "threshold_shift_of_all_cells_V": {"mean": -0.257, "standard_error": 0.077, "cells": 128, "mean_from_the_stack_with_no_layer": 0.007}, "r2SCAN": {"vacuum_step_hafnia_less_silica_eV": -1.515, "slab_gap_eV": 4.257, "highest_filled_state_shares": {"O": 0.95, "Si": 0.02, "Hf": 0.02, "Mg": 0.01, "Ga": 0.0}, "lowest_empty_state_shares": {"O": 0.39, "Si": 0.0, "Hf": 0.61, "Mg": 0.0, "Ga": 0.0}, "threshold_shift_V": 0.564, "largest_force_left_eV_per_angstrom": 0.085, "dopants": {"Ga": {"effective_coordination_number": 4.4, "oxygen_bond_angstrom": 1.89, "share_of_its_oxygens_on_Si": 0.33, "share_of_its_oxygens_on_Hf": 0.67}, "Mg": {"effective_coordination_number": 4.46, "oxygen_bond_angstrom": 2.068, "share_of_its_oxygens_on_Si": 0.58, "share_of_its_oxygens_on_Hf": 0.47}}, "Si_O_Si_bridges": 42, "oxygens_on_one_Si": 12, "O_O_bonds": 0}, "structure_from_the_learned_potentials": {"cell_angstrom": [10.5, 10.5, 28.0], "elements": "O O O O Si O O Si O O O Si O O Si O O Si O O O O O O O O O O Si O Si O Si O O Si O Si O O O O Si O Si O O Si O O Si Si Si O O Si O O O O O Si Si O Si Si O Si Si Si O O O O O O O O O O Hf Hf Hf Hf Hf O Hf O O Hf Hf O O O O O O O O Hf O O O Hf Hf O Hf O O Hf Hf O Hf O O Hf O O O O O O Hf O O Hf Hf Hf O O Hf Hf Hf O Hf O O O O O O O O O O O O O O O Mg Ga Mg Ga O Mg O Mg O Mg Mg", "tags": "01000010101100001000110010110110011101110110101010101000111111100011011021212121222121112212122222112212122111122221211112211211211122221111122111111111111111111", "positions_angstrom": [[1.927, 1.31, 7.584], [7.652, 6.916, 9.768], [3.949, 4.829, 5.812], [0.362, 1.265, 5.463], [1.901, 1.433, 5.951], [4.692, 8.739, 5.328], [5.28, 6.651, 11.405], [2.369, 4.428, 5.942], [10.017, 2.869, 12.376], [0.579, 6.617, 7.386], [0.674, 6.611, 11.872], [7.071, 6.207, 14.031], [9.398, 4.539, 7.164], [5.057, 4.369, 8.013], [8.849, 8.543, 6.008], [2.846, 0.21, 5.436], [9.434, 0.337, 10.801], [0.757, 1.27, 8.7], [10.086, 7.746, 5.287], [2.122, 8.178, 5.807], [8.05, 9.279, 12.329], [5.991, 4.995, 14.142], [7.41, 8.107, 5.375], [7.438, 3.297, 8.389], [5.266, 2.583, 9.903], [5.612, 6.641, 6.622], [4.688, 7.918, 9.388], [0.774, 9.35, 11.971], [5.364, 5.053, 6.582], [1.645, 4.19, 11.469], [3.326, 1.212, 12.944], [6.166, 9.104, 7.446], [8.04, 3.655, 6.912], [4.302, 2.091, 13.867], [2.773, 6.254, 10.306], [8.477, 8.191, 9.157], [9.86, 1.13, 7.896], [9.288, 2.293, 13.759], [4.165, 0.842, 11.6], [0.746, 2.329, 9.941], [2.357, 2.89, 5.389], [7.582, 9.456, 9.639], [6.769, 6.195, 10.949], [6.804, 4.389, 6.101], [0.899, 2.757, 11.536], [1.598, 4.3, 7.398], [3.367, 8.396, 11.721], [5.981, 8.136, 6.139], [6.784, 0.858, 11.207], [1.528, 5.65, 5.188], [5.327, 1.105, 10.531], [9.491, 1.085, 6.308], [6.074, 3.753, 9.158], [8.904, 10.156, 5.857], [3.611, 9.394, 7.634], [0.962, 7.053, 5.869], [2.91, 10.369, 13.794], [9.852, 8.327, 10.055], [0.294, 5.265, 9.521], [1.061, 10.321, 9.426], [6.565, 4.705, 10.378], [7.934, 10.237, 11.036], [3.961, 7.312, 10.697], [8.875, 8.168, 7.582], [4.966, 9.235, 8.525], [0.256, 5.11, 7.902], [6.093, 7.341, 14.751], [1.33, 5.606, 10.758], [3.306, 9.262, 6.035], [0.111, 9.715, 10.56], [5.112, 0.079, 9.341], [8.444, 2.309, 6.088], [2.553, 6.571, 22.75], [1.001, 3.209, 17.659], [2.549, 1.322, 22.753], [5.877, 9.942, 14.692], [6.051, 9.011, 22.809], [4.106, 0.128, 17.04], [4.298, 1.361, 20.799], [8.477, 8.914, 15.126], [9.551, 5.2, 21.279], [4.301, 2.614, 22.383], [0.802, 7.863, 22.38], [9.682, 3.965, 16.838], [7.8, 7.864, 22.38], [7.687, 2.069, 13.601], [0.9, 6.688, 18.575], [9.567, 0.088, 19.177], [7.8, 1.364, 20.798], [0.801, 2.613, 22.381], [0.563, 1.327, 18.497], [2.552, 9.011, 22.812], [6.105, 7.806, 18.122], [0.802, 4.085, 20.992], [0.797, 1.362, 20.797], [2.551, 3.762, 22.81], [9.55, 6.568, 22.751], [7.798, 6.613, 20.796], [3.94, 3.034, 17.912], [2.487, 9.383, 17.462], [6.049, 6.57, 22.751], [9.551, 3.759, 22.804], [2.627, 8.019, 18.972], [2.553, 10.45, 21.284], [9.834, 7.519, 15.755], [6.051, 1.321, 22.753], [6.051, 5.2, 21.28], [5.95, 2.636, 15.937], [9.612, 5.733, 19.175], [7.706, 6.398, 18.637], [4.465, 1.236, 18.706], [7.8, 9.336, 20.993], [6.051, 10.45, 21.283], [9.552, 9.008, 22.804], [6.052, 3.762, 22.807], [7.764, 0.978, 18.628], [4.299, 6.611, 20.794], [0.756, 8.168, 17.19], [8.437, 7.652, 17.277], [0.41, 8.173, 14.116], [5.98, 5.395, 19.206], [4.301, 4.084, 20.993], [4.3, 7.862, 22.381], [9.202, 2.337, 18.003], [9.794, 0.784, 14.042], [7.801, 2.614, 22.381], [6.837, 8.819, 16.282], [4.105, 6.217, 15.278], [4.301, 9.334, 20.994], [2.515, 5.436, 18.758], [5.936, 3.841, 17.436], [4.379, 6.854, 18.53], [9.552, 10.449, 21.281], [0.805, 9.336, 20.994], [2.551, 5.199, 21.28], [7.8, 4.086, 20.992], [5.992, 0.0, 19.247], [7.81, 4.775, 17.329], [6.283, 2.421, 18.761], [1.099, 0.283, 16.967], [1.865, 1.77, 12.422], [9.551, 1.317, 22.753], [0.8, 6.61, 20.796], [3.168, 7.379, 13.983], [7.323, 0.085, 16.954], [0.127, 5.769, 16.794], [8.575, 6.242, 14.648], [4.867, 5.52, 17.043], [2.53, 0.342, 19.117], [2.764, 4.854, 15.674], [0.847, 10.246, 13.787], [2.577, 4.114, 17.319], [9.407, 7.718, 12.594], [1.812, 7.83, 12.782], [3.721, 7.752, 16.663], [4.943, 0.986, 15.473], [9.613, 3.289, 15.024], [4.41, 8.956, 13.638], [7.583, 6.386, 12.384], [6.068, 3.058, 14.042], [7.86, 10.457, 14.011]]}, "structure_after_r2SCAN": {"cell_angstrom": [10.5, 10.5, 28.0], "elements": "O O O O Si O O Si O O O Si O O Si O O Si O O O O O O O O O O Si O Si O Si O O Si O Si O O O O Si O Si O O Si O O Si Si Si O O Si O O O O O Si Si O Si Si O Si Si Si O O O O O O O O O O Hf Hf Hf Hf Hf O Hf O O Hf Hf O O O O O O O O Hf O O O Hf Hf O Hf O O Hf Hf O Hf O O Hf O O O O O O Hf O O Hf Hf Hf O O Hf Hf Hf O Hf O O O O O O O O O O O O O O O Mg Ga Mg Ga O Mg O Mg O Mg Mg", "tags": "01000010101100001000110010110110011101110110101010101000111111100011011021212121222121112212122222112212122111122221211112211211211122221111122111111111111111111", "positions_angstrom": [[1.927, 1.31, 7.584], [7.628, 6.993, 9.737], [3.949, 4.829, 5.812], [0.362, 1.265, 5.463], [1.901, 1.433, 5.951], [4.692, 8.739, 5.328], [5.316, 6.739, 11.417], [2.369, 4.428, 5.942], [10.123, 2.748, 12.289], [0.579, 6.617, 7.386], [0.73, 6.599, 11.821], [7.236, 5.885, 13.876], [9.398, 4.539, 7.164], [5.057, 4.369, 8.013], [8.849, 8.543, 6.008], [2.846, 0.21, 5.436], [9.48, 0.397, 10.781], [0.757, 1.27, 8.7], [10.086, 7.746, 5.287], [2.122, 8.178, 5.807], [7.971, 9.374, 12.213], [6.099, 4.707, 13.834], [7.41, 8.107, 5.375], [7.438, 3.297, 8.389], [5.2, 2.636, 9.906], [5.612, 6.641, 6.622], [4.733, 7.898, 9.353], [0.677, 9.281, 12.029], [5.364, 5.053, 6.582], [1.707, 4.181, 11.447], [3.374, 1.085, 12.784], [6.166, 9.104, 7.446], [8.04, 3.655, 6.912], [4.384, 1.97, 13.657], [2.828, 6.199, 10.241], [8.485, 8.252, 9.147], [9.86, 1.13, 7.896], [9.43, 2.069, 13.614], [4.248, 0.639, 11.49], [0.782, 2.392, 9.859], [2.357, 2.89, 5.389], [7.631, 9.561, 9.558], [6.792, 6.239, 10.913], [6.804, 4.389, 6.101], [0.996, 2.734, 11.451], [1.598, 4.3, 7.398], [3.327, 8.431, 11.562], [5.981, 8.136, 6.139], [6.833, 1.012, 11.047], [1.528, 5.65, 5.188], [5.348, 1.125, 10.431], [9.491, 1.085, 6.308], [6.069, 3.767, 9.15], [8.904, 10.156, 5.857], [3.611, 9.394, 7.634], [0.962, 7.053, 5.869], [3.028, 10.273, 13.724], [9.858, 8.376, 10.031], [0.306, 5.254, 9.516], [1.101, 10.354, 9.479], [6.542, 4.758, 10.338], [7.955, 10.358, 10.951], [3.971, 7.291, 10.636], [8.875, 8.168, 7.582], [4.966, 9.235, 8.525], [0.256, 5.11, 7.902], [6.248, 6.948, 14.667], [1.368, 5.588, 10.73], [3.306, 9.262, 6.035], [0.126, 9.735, 10.592], [5.163, 0.143, 9.207], [8.444, 2.309, 6.088], [2.691, 6.125, 22.322], [1.178, 2.801, 17.321], [2.687, 0.875, 22.325], [5.953, 9.6, 14.446], [6.189, 8.565, 22.381], [4.256, -0.307, 16.686], [4.436, 0.915, 20.371], [8.594, 8.432, 14.646], [9.69, 4.754, 20.851], [4.439, 2.168, 21.955], [0.94, 7.417, 21.952], [9.822, 3.685, 16.667], [7.938, 7.418, 21.952], [7.844, 1.838, 13.42], [1.075, 6.287, 18.236], [9.718, -0.326, 18.737], [7.938, 0.918, 20.37], [0.939, 2.167, 21.953], [0.718, 0.901, 18.05], [2.69, 8.565, 22.384], [6.228, 7.398, 17.726], [0.941, 3.639, 20.564], [0.935, 0.916, 20.369], [2.69, 3.316, 22.382], [9.688, 6.122, 22.323], [7.936, 6.167, 20.368], [4.063, 2.602, 17.48], [2.638, 8.923, 17.099], [6.187, 6.124, 22.322], [9.689, 3.313, 22.376], [2.798, 7.601, 18.639], [2.692, 10.004, 20.856], [9.983, 7.126, 15.51], [6.189, 0.875, 22.325], [6.189, 4.754, 20.852], [6.121, 2.21, 15.607], [9.749, 5.227, 18.727], [7.822, 6.025, 18.245], [4.619, 0.828, 18.297], [7.939, 8.89, 20.565], [6.189, 10.004, 20.855], [9.69, 8.562, 22.376], [6.19, 3.316, 22.379], [7.928, 0.594, 18.188], [4.437, 6.165, 20.366], [0.824, 7.851, 17.019], [8.597, 7.375, 16.991], [0.704, 8.072, 14.204], [6.103, 4.997, 18.801], [4.439, 3.638, 20.565], [4.439, 7.416, 21.953], [9.372, 1.972, 17.7], [9.926, 0.578, 13.977], [7.94, 2.168, 21.953], [6.964, 8.454, 15.959], [4.238, 5.854, 14.862], [4.439, 8.888, 20.566], [2.683, 5.008, 18.376], [6.053, 3.449, 17.057], [4.508, 6.42, 18.143], [9.691, 10.003, 20.853], [0.943, 8.89, 20.566], [2.69, 4.753, 20.852], [7.939, 3.64, 20.564], [6.169, -0.422, 18.788], [7.898, 4.419, 16.976], [6.412, 2.017, 18.377], [1.282, -0.104, 16.421], [1.991, 1.715, 12.234], [9.69, 0.871, 22.325], [0.938, 6.164, 20.368], [3.334, 7.151, 13.681], [7.657, -0.245, 16.434], [0.384, 5.428, 16.452], [8.7, 5.77, 14.548], [4.951, 5.103, 16.645], [2.628, -0.083, 18.685], [2.889, 4.493, 15.256], [1.018, 10.116, 14.329], [2.724, 3.724, 16.887], [9.4, 8.03, 12.633], [1.85, 7.819, 12.688], [3.804, 7.339, 16.324], [4.941, 0.666, 15.115], [9.757, 3.045, 14.878], [4.485, 8.787, 13.315], [7.666, 6.337, 12.306], [6.195, 2.778, 13.739], [7.967, 10.332, 14.025]]}, "run_times": ["melt and quench of 2 cells with the learned potential PET-MAD, 64 runs (161 atoms): 2,047 to 5,762 s each on 4 vCPUs (AMD EPYC, Intel Xeon).", "r²SCAN relaxation, 128 runs (161 atoms): 95 to 1,109 s each on 16 vCPUs (AMD EPYC, Intel Xeon).", "HSE06 single point, 4 runs (161 atoms): 437 to 727 s each on 16 vCPUs (AMD EPYC, Intel Xeon)."]}